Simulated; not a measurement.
{"material": "amorphous La₀.₇Ba₀.₃O₁.₁₆N₀.₁₃ on GaN", "family": "amorphous insulators on GaN and silicon carbide", "design": {"channel": "GaN", "host": "La", "guest": "Ba", "share": 0.3, "nitrogen": 0.1}, "what": "one periodic stack of amorphous La₀.₇Ba₀.₃O₁.₁₆N₀.₁₃ and GaN(0001), with two interfaces", "formula": "Ba12Ga120La28H18N126O54", "method": "Quenched from the melt with the learned potential PET-MAD, and partly relaxed in r²SCAN with the channel's inner planes held. The barriers use this stack's line-up, HSE06 edges for the channel, and dielectric-dependent PBE0 edges for the vibrating glass. The channel is two mirrored halves, whose backs are capped with hydrogen and face each other across a gap.", "check_against_measurements": {"summary": "Barriers for holes were compared with 18 photoemission values from three groups, mostly of simple oxides on GaN. A change of insulator within one group's values was 0.63 eV off, against 1.03 eV for predicting no change, but among the metal oxides alone it was hardly better than predicting no change. Barriers for electrons failed the same check (1.6 eV off, no better than no change), and oxynitrides, the interface's own dipole and the other properties are unchecked.", "properties": {"barrier for holes": {"bar": "missed, with an error in a change of 0.63 eV, where 0.5 was allowed and predicting no change gives 1.03", "least_change_taken_as_resolved": "0.65 eV"}}, "failed": {"barrier for electrons": "an error in a change of 1.63 eV, against a bar of 0.50 and 1.60 for predicting no change"}}, "known_limit": "Against 12 measured cases on GaN and SiC, ten of this method's conduction edges were within about 0.8 eV, as often high as low. MgO's was about 3 eV too low, and that of an oxide of Al and Ti 1.5 eV too high. So a change in the barrier for electrons between insulators was no better than predicting none.", "caveats": ["By our own rule, a cell is partly crystallised if its cations' strongest Bragg peak is over half a perfect crystal's. Glassy ones have 0.15 to 0.4 of it, and some lie between.", "The hybrid's gaps of these glasses can miss those of real films by about 2 eV either way. Silica's is 9.9 eV against a measured 8.9 (Afanas'ev and Stesmans, 2000), and MgO's barriers on GaN are 2.3 eV for holes and 0.1 for electrons, against a measured 1.2 and 2.8 (Supardan and colleagues, 2019)."], "against_photoemission": "This very pair wasn't compared. In the check's La₂O₃ on GaN, the barrier for holes is 0.97 eV below one group's measured value. Nitrogen moves the valence edge, and this design may miss by another amount.", "quench_ps": 13.8, "partly_crystallised": false, "strongest_bragg_peak_of_the_cations": 0.352, "barriers_ev": {"electrons": 0.73, "holes": -0.76}, "r2scan_gap_at_one_k_point_ev": 0.6, "largest_force_left_ev_angstrom": 0.231, "structure_from_learned_potential": {"lattice_angstrom": [[9.567, 5.524, 0.0], [-9.567, 5.524, 0.0], [0.0, 0.0, 50.038]], "sites_fractional": [["Ga", 0.9924, 0.5067, 0.5634], ["Ga", 0.1728, 0.8329, 0.5615], ["Ga", 0.9982, 0.9991, 0.562], ["Ga", 0.1687, 0.3348, 0.5617], ["Ga", 0.33, 0.6626, 0.5629], ["Ga", 0.3334, 0.1635, 0.5625], ["Ga", 0.4995, 0.4965, 0.5616], ["Ga", 0.6647, 0.8357, 0.5526], ["Ga", 0.5026, 0.0016, 0.5633], ["Ga", 0.6637, 0.331, 0.5493], ["Ga", 0.8329, 0.6669, 0.5528], ["Ga", 0.837, 0.1777, 0.5633], ["N", 0.1648, 0.6631, 0.5485], ["N", 0.3373, 0.0005, 0.5484], ["N", 0.1653, 0.1637, 0.5487], ["N", 0.337, 0.5011, 0.5483], ["N", 0.4958, 0.832, 0.548], ["N", 0.4961, 0.3313, 0.5467], ["N", 0.6657, 0.6676, 0.5471], ["N", 0.8332, 0.0048, 0.5486], ["N", 0.6678, 0.1654, 0.5474], ["N", 0.8299, 0.5002, 0.5452], ["N", 0.0017, 0.8334, 0.5482], ["N", 0.0018, 0.3415, 0.5493], ["Ga", 0.1665, 0.6658, 0.5096], ["Ga", 0.3342, 0.0006, 0.5095], ["Ga", 0.1672, 0.1672, 0.5095], ["Ga", 0.3327, 0.5003, 0.5094], ["Ga", 0.4958, 0.8326, 0.5084], ["Ga", 0.4954, 0.3325, 0.5075], ["Ga", 0.6645, 0.6649, 0.5069], ["Ga", 0.8363, 0.0034, 0.5085], ["Ga", 0.6667, 0.162, 0.5079], ["Ga", 0.8364, 0.5008, 0.5061], ["Ga", 0.0036, 0.8364, 0.5082], ["Ga", 0.001, 0.3351, 0.51], ["N", 0.0, 0.5, 0.496], ["N", 0.1667, 0.8333, 0.496], ["N", 0.0, 0.0, 0.496], ["N", 0.1667, 0.3333, 0.496], ["N", 0.3333, 0.6667, 0.496], ["N", 0.3333, 0.1667, 0.496], ["N", 0.5, 0.5, 0.496], ["N", 0.6667, 0.8333, 0.496], ["N", 0.5, 0.0, 0.496], ["N", 0.6667, 0.3333, 0.496], ["N", 0.8333, 0.6667, 0.496], ["N", 0.8333, 0.1667, 0.496], ["Ga", 0.0, 0.5, 0.4569], ["Ga", 0.1667, 0.8333, 0.4569], ["Ga", 0.0, 0.0, 0.4569], ["Ga", 0.1667, 0.3333, 0.4569], ["Ga", 0.3333, 0.6667, 0.4569], ["Ga", 0.3333, 0.1667, 0.4569], ["Ga", 0.5, 0.5, 0.4569], ["Ga", 0.6667, 0.8333, 0.4569], ["Ga", 0.5, 0.0, 0.4569], ["Ga", 0.6667, 0.3333, 0.4569], ["Ga", 0.8333, 0.6667, 0.4569], ["Ga", 0.8333, 0.1667, 0.4569], ["N", 0.1667, 0.6667, 0.4441], ["N", 0.3333, 1.0, 0.4441], ["N", 0.1667, 0.1667, 0.4441], ["N", 0.3333, 0.5, 0.4441], ["N", 0.5, 0.8333, 0.4441], ["N", 0.5, 0.3333, 0.4441], ["N", 0.6667, 0.6667, 0.4441], ["N", 0.8333, 1.0, 0.4441], ["N", 0.6667, 0.1667, 0.4441], ["N", 0.8333, 0.5, 0.4441], ["N", 0.0, 0.8333, 0.4441], ["N", 1.0, 0.3333, 0.4441], ["Ga", 0.1667, 0.6667, 0.405], ["Ga", 0.3333, 1.0, 0.405], ["Ga", 0.1667, 0.1667, 0.405], ["Ga", 0.3333, 0.5, 0.405], ["Ga", 0.5, 0.8333, 0.405], ["Ga", 0.5, 0.3333, 0.405], ["Ga", 0.6667, 0.6667, 0.405], ["Ga", 0.8333, 1.0, 0.405], ["Ga", 0.6667, 0.1667, 0.405], ["Ga", 0.8333, 0.5, 0.405], ["Ga", 0.0, 0.8333, 0.405], ["Ga", 1.0, 0.3333, 0.405], ["N", 0.0, 0.5, 0.3922], ["N", 0.1667, 0.8333, 0.3922], ["N", 0.0, 0.0, 0.3922], ["N", 0.1667, 0.3333, 0.3922], ["N", 0.3333, 0.6667, 0.3922], ["N", 0.3333, 0.1667, 0.3922], ["N", 0.5, 0.5, 0.3922], ["N", 0.6667, 0.8333, 0.3922], ["N", 0.5, 0.0, 0.3922], ["N", 0.6667, 0.3333, 0.3922], ["N", 0.8333, 0.6667, 0.3922], ["N", 0.8333, 0.1667, 0.3922], ["Ga", 0.0, 0.5, 0.3531], ["Ga", 0.1667, 0.8333, 0.3531], ["Ga", 0.0, 0.0, 0.3531], ["Ga", 0.1667, 0.3333, 0.3531], ["Ga", 0.3333, 0.6667, 0.3531], ["Ga", 0.3333, 0.1667, 0.3531], ["Ga", 0.5, 0.5, 0.3531], ["Ga", 0.6667, 0.8333, 0.3531], ["Ga", 0.5, 0.0, 0.3531], ["Ga", 0.6667, 0.3333, 0.3531], ["Ga", 0.8333, 0.6667, 0.3531], ["Ga", 0.8333, 0.1667, 0.3531], ["N", 0.1667, 0.6667, 0.3403], ["N", 0.3333, 1.0, 0.3403], ["N", 0.1667, 0.1667, 0.3403], ["N", 0.3333, 0.5, 0.3403], ["N", 0.5, 0.8333, 0.3403], ["N", 0.5, 0.3333, 0.3403], ["N", 0.6667, 0.6667, 0.3403], ["N", 0.8333, 1.0, 0.3403], ["N", 0.6667, 0.1667, 0.3403], ["N", 0.8333, 0.5, 0.3403], ["N", 0.0, 0.8333, 0.3403], ["N", 1.0, 0.3333, 0.3403], ["H", 0.3333, 1.0, 0.3199], ["H", 0.1667, 0.1667, 0.3199], ["H", 0.3333, 0.5, 0.3199], ["H", 0.5, 0.8333, 0.3199], ["H", 0.6667, 0.6667, 0.3199], ["H", 0.6667, 0.1667, 0.3199], ["H", 0.8333, 0.5, 0.3199], ["H", 0.0, 0.8333, 0.3199], ["H", 1.0, 0.3333, 0.3199], ["Ga", 0.0272, 0.5068, 0.0002], ["Ga", 0.1664, 0.8424, 0.9991], ["Ga", 0.9852, 0.0066, 0.0005], ["Ga", 0.177, 0.3155, 0.9994], ["Ga", 0.3076, 0.6504, 0.9986], ["Ga", 0.3269, 0.1759, 0.9997], ["Ga", 0.5001, 0.5045, 0.9946], ["Ga", 0.6568, 0.8265, 0.0094], ["Ga", 0.5136, 0.0066, 0.9976], ["Ga", 0.6845, 0.3377, 0.9989], ["Ga", 0.8376, 0.6721, 0.9989], ["Ga", 0.8508, 0.1556, 0.0003], ["N", 0.1692, 0.6822, 0.0155], ["N", 0.3426, 0.01, 0.0098], ["N", 0.158, 0.1535, 0.0165], ["N", 0.3338, 0.4973, 0.0116], ["N", 0.4865, 0.8245, 0.0109], ["N", 0.5106, 0.3391, 0.0099], ["N", 0.6656, 0.6622, 0.0123], ["N", 0.8211, 0.9888, 0.0176], ["N", 0.6819, 0.169, 0.0116], ["N", 0.8494, 0.507, 0.0109], ["N", 0.9981, 0.8418, 0.0119], ["N", 0.0111, 0.3312, 0.0121], ["Ga", 0.1668, 0.6688, 0.053], ["Ga", 0.3341, 0.0015, 0.0505], ["Ga", 0.1658, 0.1655, 0.0537], ["Ga", 0.3337, 0.4994, 0.0509], ["Ga", 0.4947, 0.8323, 0.0522], ["Ga", 0.5017, 0.3345, 0.0504], ["Ga", 0.6664, 0.6627, 0.0524], ["Ga", 0.8345, 0.0008, 0.055], ["Ga", 0.669, 0.1672, 0.0512], ["Ga", 0.8362, 0.5011, 0.051], ["Ga", 0.0004, 0.8352, 0.0513], ["Ga", 0.0018, 0.3333, 0.0515], ["N", 0.0, 0.5, 0.0647], ["N", 0.1667, 0.8333, 0.0647], ["N", 0.0, 0.0, 0.0647], ["N", 0.1667, 0.3333, 0.0647], ["N", 0.3333, 0.6667, 0.0647], ["N", 0.3333, 0.1667, 0.0647], ["N", 0.5, 0.5, 0.0647], ["N", 0.6667, 0.8333, 0.0647], ["N", 0.5, 0.0, 0.0647], ["N", 0.6667, 0.3333, 0.0647], ["N", 0.8333, 0.6667, 0.0647], ["N", 0.8333, 0.1667, 0.0647], ["Ga", 0.0, 0.5, 0.1038], ["Ga", 0.1667, 0.8333, 0.1038], ["Ga", 0.0, 0.0, 0.1038], ["Ga", 0.1667, 0.3333, 0.1038], ["Ga", 0.3333, 0.6667, 0.1038], ["Ga", 0.3333, 0.1667, 0.1038], ["Ga", 0.5, 0.5, 0.1038], ["Ga", 0.6667, 0.8333, 0.1038], ["Ga", 0.5, 0.0, 0.1038], ["Ga", 0.6667, 0.3333, 0.1038], ["Ga", 0.8333, 0.6667, 0.1038], ["Ga", 0.8333, 0.1667, 0.1038], ["N", 0.1667, 0.6667, 0.1166], ["N", 0.3333, 1.0, 0.1166], ["N", 0.1667, 0.1667, 0.1166], ["N", 0.3333, 0.5, 0.1166], ["N", 0.5, 0.8333, 0.1166], ["N", 0.5, 0.3333, 0.1166], ["N", 0.6667, 0.6667, 0.1166], ["N", 0.8333, 1.0, 0.1166], ["N", 0.6667, 0.1667, 0.1166], ["N", 0.8333, 0.5, 0.1166], ["N", 0.0, 0.8333, 0.1166], ["N", 1.0, 0.3333, 0.1166], ["Ga", 0.1667, 0.6667, 0.1557], ["Ga", 0.3333, 1.0, 0.1557], ["Ga", 0.1667, 0.1667, 0.1557], ["Ga", 0.3333, 0.5, 0.1557], ["Ga", 0.5, 0.8333, 0.1557], ["Ga", 0.5, 0.3333, 0.1557], ["Ga", 0.6667, 0.6667, 0.1557], ["Ga", 0.8333, 1.0, 0.1557], ["Ga", 0.6667, 0.1667, 0.1557], ["Ga", 0.8333, 0.5, 0.1557], ["Ga", 0.0, 0.8333, 0.1557], ["Ga", 1.0, 0.3333, 0.1557], ["N", 0.0, 0.5, 0.1685], ["N", 0.1667, 0.8333, 0.1685], ["N", 0.0, 0.0, 0.1685], ["N", 0.1667, 0.3333, 0.1685], ["N", 0.3333, 0.6667, 0.1685], ["N", 0.3333, 0.1667, 0.1685], ["N", 0.5, 0.5, 0.1685], ["N", 0.6667, 0.8333, 0.1685], ["N", 0.5, 0.0, 0.1685], ["N", 0.6667, 0.3333, 0.1685], ["N", 0.8333, 0.6667, 0.1685], ["N", 0.8333, 0.1667, 0.1685], ["Ga", 0.0, 0.5, 0.2076], ["Ga", 0.1667, 0.8333, 0.2076], ["Ga", 0.0, 0.0, 0.2076], ["Ga", 0.1667, 0.3333, 0.2076], ["Ga", 0.3333, 0.6667, 0.2076], ["Ga", 0.3333, 0.1667, 0.2076], ["Ga", 0.5, 0.5, 0.2076], ["Ga", 0.6667, 0.8333, 0.2076], ["Ga", 0.5, 0.0, 0.2076], ["Ga", 0.6667, 0.3333, 0.2076], ["Ga", 0.8333, 0.6667, 0.2076], ["Ga", 0.8333, 0.1667, 0.2076], ["N", 0.1667, 0.6667, 0.2204], ["N", 0.3333, 1.0, 0.2204], ["N", 0.1667, 0.1667, 0.2204], ["N", 0.3333, 0.5, 0.2204], ["N", 0.5, 0.8333, 0.2204], ["N", 0.5, 0.3333, 0.2204], ["N", 0.6667, 0.6667, 0.2204], ["N", 0.8333, 1.0, 0.2204], ["N", 0.6667, 0.1667, 0.2204], ["N", 0.8333, 0.5, 0.2204], ["N", 0.0, 0.8333, 0.2204], ["N", 1.0, 0.3333, 0.2204], ["H", 0.3333, 1.0, 0.2408], ["H", 0.1667, 0.1667, 0.2408], ["H", 0.3333, 0.5, 0.2408], ["H", 0.5, 0.8333, 0.2408], ["H", 0.6667, 0.6667, 0.2408], ["H", 0.6667, 0.1667, 0.2408], ["H", 0.8333, 0.5, 0.2408], ["H", 0.0, 0.8333, 0.2408], ["H", 1.0, 0.3333, 0.2408], ["Ba", 0.5622, 0.9095, 0.6969], ["O", 0.9268, 0.6796, 0.6659], ["O", 0.286, 0.197, 0.8588], ["La", 0.4715, 0.4893, 0.8819], ["O", 0.0453, 0.7135, 0.9034], ["O", 0.9337, 0.5274, 0.5968], ["La", 0.9073, 0.7856, 0.8756], ["La", 0.9626, 0.7547, 0.6219], ["O", 0.2868, 0.4073, 0.6557], ["Ba", 0.4162, 0.0768, 0.7373], ["O", 0.6804, 0.7094, 0.8898], ["O", 0.1038, 0.3317, 0.7198], ["O", 0.0801, 0.4062, 0.8563], ["O", 0.5927, 0.1641, 0.8524], ["O", 0.23, 0.7259, 0.7189], ["O", 0.6093, 0.0724, 0.7623], ["O", 0.9551, 0.9722, 0.8462], ["O", 0.9583, 0.1309, 0.647], ["O", 0.7442, 0.7515, 0.6301], ["O", 0.8553, 0.2154, 0.8017], ["La", 0.9708, 0.5995, 0.9438], ["La", 0.5589, 0.5329, 0.7414], ["O", 0.5443, 0.5006, 0.5964], ["O", 0.5661, 0.0111, 0.962], ["O", 0.6959, 0.6719, 0.7822], ["Ba", 0.8101, 0.4289, 0.6896], ["La", 0.96, 0.1124, 0.6928], ["La", 0.0846, 0.4223, 0.8103], ["O", 0.7938, 0.8821, 0.6973], ["La", 0.0866, 0.1835, 0.875], ["La", 0.3988, 0.0989, 0.8804], ["La", 0.125, 0.0414, 0.9422], ["O", 0.5441, 0.8339, 0.6466], ["La", 0.9009, 0.0292, 0.8039], ["Ba", 0.193, 0.7399, 0.7682], ["O", 0.3423, 0.6663, 0.5994], ["Ba", 0.3637, 0.2677, 0.813], ["O", 0.346, 0.0876, 0.9258], ["Ba", 0.9129, 0.831, 0.7396], ["O", 0.2523, 0.3015, 0.9077], ["O", 0.4832, 0.6164, 0.7046], ["Ba", 0.603, 0.9079, 0.8727], ["O", 0.8384, 0.1912, 0.5992], ["Ba", 0.3514, 0.8588, 0.9361], ["N", 0.2708, 0.2505, 0.9686], ["La", 0.8413, 0.2124, 0.7493], ["La", 0.7076, 0.6708, 0.6763], ["O", 0.3008, 0.6179, 0.7954], ["N", 0.9147, 0.0569, 0.7562], ["O", 0.9297, 0.4085, 0.9146], ["O", 0.124, 0.0406, 0.7083], ["Ba", 0.3795, 0.2621, 0.6828], ["La", 0.2679, 0.4502, 0.942], ["La", 0.1656, 0.1861, 0.7501], ["La", 0.1603, 0.8457, 0.6855], ["O", 0.4843, 0.5178, 0.8369], ["O", 0.7037, 0.1182, 0.9021], ["Ba", 0.6156, 0.3208, 0.6145], ["La", 0.5026, 0.3193, 0.9435], ["O", 0.5333, 0.0028, 0.5989], ["O", 0.9938, 0.9876, 0.9037], ["La", 0.35, 0.8611, 0.6282], ["O", 0.8495, 0.5585, 0.8515], ["O", 0.3438, 0.6063, 0.9029], ["O", 0.3467, 0.86, 0.8773], ["La", 0.7613, 0.9766, 0.6227], ["O", 0.1503, 0.8486, 0.9621], ["N", 0.1582, 0.563, 0.9679], ["O", 0.1743, 0.8264, 0.5972], ["N", 0.5027, 0.5332, 0.9565], ["O", 0.9764, 0.5383, 0.7879], ["O", 0.2095, 0.6662, 0.6591], ["La", 0.166, 0.1475, 0.6236], ["O", 0.9755, 0.9763, 0.5982], ["La", 0.5242, 0.6898, 0.8071], ["O", 0.6122, 0.3249, 0.797], ["La", 0.774, 0.3498, 0.8782], ["O", 0.8394, 0.6882, 0.962], ["La", 0.2524, 0.5465, 0.6952], ["O", 0.5733, 0.3499, 0.8968], ["O", 0.3582, 0.1767, 0.5985], ["O", 0.1336, 0.2472, 0.7973], ["Ba", 0.0536, 0.4134, 0.6259], ["La", 0.7859, 0.5359, 0.806], ["O", 0.781, 0.1689, 0.7048], ["La", 0.6205, 0.1197, 0.8077], ["N", 0.9269, 0.0918, 0.9688], ["La", 0.7895, 0.1899, 0.9421], ["O", 0.1855, 0.3357, 0.5977], ["O", 0.4071, 0.3013, 0.7344], ["O", 0.3943, 0.0135, 0.6842], ["N", 0.7405, 0.5721, 0.7184], ["O", 0.65, 0.9201, 0.8204], ["Ba", 0.7007, 0.7777, 0.9409], ["O", 0.1554, 0.9465, 0.6444], ["La", 0.4542, 0.5866, 0.6273], ["La", 0.1696, 0.622, 0.8809], ["O", 0.2017, 0.9995, 0.7669], ["O", 0.7152, 0.3447, 0.9614], ["O", 0.6142, 0.412, 0.6595]]}, "structure_after_r2scan": {"lattice_angstrom": [[9.567, 5.524, 0.0], [-9.567, 5.524, 0.0], [0.0, 0.0, 50.038]], "sites_fractional": [["Ga", 0.9915, 0.506, 0.5634], ["Ga", 0.1715, 0.8335, 0.5629], ["Ga", 0.9953, 0.9974, 0.562], ["Ga", 0.1665, 0.3379, 0.5629], ["Ga", 0.3288, 0.664, 0.5625], ["Ga", 0.3302, 0.1631, 0.5632], ["Ga", 0.496, 0.4977, 0.563], ["Ga", 0.6636, 0.8348, 0.5529], ["Ga", 0.4996, 0.0007, 0.5641], ["Ga", 0.6631, 0.331, 0.5512], ["Ga", 0.8332, 0.6661, 0.5544], ["Ga", 0.8343, 0.1743, 0.5629], ["N", 0.1628, 0.6644, 0.5486], ["N", 0.3351, 0.0007, 0.5486], ["N", 0.1631, 0.1659, 0.5493], ["N", 0.3346, 0.501, 0.5483], ["N", 0.4957, 0.8333, 0.5479], ["N", 0.4955, 0.3325, 0.5476], ["N", 0.6649, 0.6663, 0.5477], ["N", 0.8317, 0.0035, 0.5479], ["N", 0.665, 0.1645, 0.5475], ["N", 0.8285, 0.4996, 0.5451], ["N", 0.001, 0.8328, 0.5482], ["N", 0.9996, 0.3407, 0.5492], ["Ga", 0.166, 0.6663, 0.5099], ["Ga", 0.3339, 0.0005, 0.51], ["Ga", 0.167, 0.1678, 0.5102], ["Ga", 0.3324, 0.5, 0.5098], ["Ga", 0.4959, 0.8331, 0.5087], ["Ga", 0.4957, 0.3327, 0.5084], ["Ga", 0.6648, 0.6645, 0.5077], ["Ga", 0.8359, 0.0031, 0.5086], ["Ga", 0.6663, 0.1626, 0.5084], ["Ga", 0.8356, 0.5004, 0.5066], ["Ga", 0.0033, 0.8358, 0.5088], ["Ga", 0.0011, 0.3353, 0.5102], ["N", 0.0, 0.5, 0.496], ["N", 0.1667, 0.8333, 0.496], ["N", 0.0, 0.0, 0.496], ["N", 0.1667, 0.3333, 0.496], ["N", 0.3333, 0.6667, 0.496], ["N", 0.3333, 0.1667, 0.496], ["N", 0.5, 0.5, 0.496], ["N", 0.6667, 0.8333, 0.496], ["N", 0.5, 0.0, 0.496], ["N", 0.6667, 0.3333, 0.496], ["N", 0.8333, 0.6667, 0.496], ["N", 0.8333, 0.1667, 0.496], ["Ga", 0.0, 0.5, 0.4569], ["Ga", 0.1667, 0.8333, 0.4569], ["Ga", 0.0, 0.0, 0.4569], ["Ga", 0.1667, 0.3333, 0.4569], ["Ga", 0.3333, 0.6667, 0.4569], ["Ga", 0.3333, 0.1667, 0.4569], ["Ga", 0.5, 0.5, 0.4569], ["Ga", 0.6667, 0.8333, 0.4569], ["Ga", 0.5, 0.0, 0.4569], ["Ga", 0.6667, 0.3333, 0.4569], ["Ga", 0.8333, 0.6667, 0.4569], ["Ga", 0.8333, 0.1667, 0.4569], ["N", 0.1667, 0.6667, 0.4441], ["N", 0.3333, 1.0, 0.4441], ["N", 0.1667, 0.1667, 0.4441], ["N", 0.3333, 0.5, 0.4441], ["N", 0.5, 0.8333, 0.4441], ["N", 0.5, 0.3333, 0.4441], ["N", 0.6667, 0.6667, 0.4441], ["N", 0.8333, 1.0, 0.4441], ["N", 0.6667, 0.1667, 0.4441], ["N", 0.8333, 0.5, 0.4441], ["N", 0.0, 0.8333, 0.4441], ["N", 1.0, 0.3333, 0.4441], ["Ga", 0.1667, 0.6667, 0.405], ["Ga", 0.3333, 1.0, 0.405], ["Ga", 0.1667, 0.1667, 0.405], ["Ga", 0.3333, 0.5, 0.405], ["Ga", 0.5, 0.8333, 0.405], ["Ga", 0.5, 0.3333, 0.405], ["Ga", 0.6667, 0.6667, 0.405], ["Ga", 0.8333, 1.0, 0.405], ["Ga", 0.6667, 0.1667, 0.405], ["Ga", 0.8333, 0.5, 0.405], ["Ga", 0.0, 0.8333, 0.405], ["Ga", 1.0, 0.3333, 0.405], ["N", 0.0, 0.5, 0.3922], ["N", 0.1667, 0.8333, 0.3922], ["N", 0.0, 0.0, 0.3922], ["N", 0.1667, 0.3333, 0.3922], ["N", 0.3333, 0.6667, 0.3922], ["N", 0.3333, 0.1667, 0.3922], ["N", 0.5, 0.5, 0.3922], ["N", 0.6667, 0.8333, 0.3922], ["N", 0.5, 0.0, 0.3922], ["N", 0.6667, 0.3333, 0.3922], ["N", 0.8333, 0.6667, 0.3922], ["N", 0.8333, 0.1667, 0.3922], ["Ga", 0.0, 0.5, 0.3531], ["Ga", 0.1667, 0.8333, 0.3531], ["Ga", 0.0, 0.0, 0.3531], ["Ga", 0.1667, 0.3333, 0.3531], ["Ga", 0.3333, 0.6667, 0.3531], ["Ga", 0.3333, 0.1667, 0.3531], ["Ga", 0.5, 0.5, 0.3531], ["Ga", 0.6667, 0.8333, 0.3531], ["Ga", 0.5, 0.0, 0.3531], ["Ga", 0.6667, 0.3333, 0.3531], ["Ga", 0.8333, 0.6667, 0.3531], ["Ga", 0.8333, 0.1667, 0.3531], ["N", 0.1667, 0.6667, 0.3403], ["N", 0.3333, 1.0, 0.3403], ["N", 0.1667, 0.1667, 0.3403], ["N", 0.3333, 0.5, 0.3403], ["N", 0.5, 0.8333, 0.3403], ["N", 0.5, 0.3333, 0.3403], ["N", 0.6667, 0.6667, 0.3403], ["N", 0.8333, 1.0, 0.3403], ["N", 0.6667, 0.1667, 0.3403], ["N", 0.8333, 0.5, 0.3403], ["N", 0.0, 0.8333, 0.3403], ["N", 1.0, 0.3333, 0.3403], ["H", 0.3333, 1.0, 0.3199], ["H", 0.1667, 0.1667, 0.3199], ["H", 0.3333, 0.5, 0.3199], ["H", 0.5, 0.8333, 0.3199], ["H", 0.6667, 0.6667, 0.3199], ["H", 0.6667, 0.1667, 0.3199], ["H", 0.8333, 0.5, 0.3199], ["H", 0.0, 0.8333, 0.3199], ["H", 1.0, 0.3333, 0.3199], ["Ga", 0.0275, 0.5059, 1.0], ["Ga", 0.1658, 0.8429, 0.9981], ["Ga", 0.9838, 0.005, 0.0002], ["Ga", 0.1795, 0.3194, 0.9986], ["Ga", 0.3092, 0.6516, 0.9983], ["Ga", 0.3271, 0.1791, 0.9996], ["Ga", 0.5, 0.5082, 0.9949], ["Ga", 0.6584, 0.8279, 0.0085], ["Ga", 0.5106, 0.0045, 0.998], ["Ga", 0.6832, 0.335, 0.9997], ["Ga", 0.8381, 0.6679, 0.9985], ["Ga", 0.8495, 0.154, 0.9998], ["N", 0.1688, 0.6823, 0.0151], ["N", 0.3412, 0.0108, 0.0098], ["N", 0.1566, 0.1537, 0.0161], ["N", 0.3343, 0.4995, 0.0121], ["N", 0.4874, 0.8247, 0.0113], ["N", 0.5114, 0.3407, 0.0102], ["N", 0.6686, 0.6641, 0.0122], ["N", 0.8218, 0.9893, 0.0178], ["N", 0.6801, 0.166, 0.0119], ["N", 0.8494, 0.5045, 0.0112], ["N", 0.9974, 0.8399, 0.0115], ["N", 0.011, 0.3303, 0.0117], ["Ga", 0.1669, 0.6691, 0.0526], ["Ga", 0.3338, 0.0016, 0.0503], ["Ga", 0.1654, 0.1655, 0.0532], ["Ga", 0.3336, 0.4997, 0.051], ["Ga", 0.495, 0.832, 0.0519], ["Ga", 0.5017, 0.3349, 0.0503], ["Ga", 0.6668, 0.6634, 0.052], ["Ga", 0.8343, 0.0007, 0.0548], ["Ga", 0.6689, 0.1665, 0.0511], ["Ga", 0.8365, 0.5011, 0.0509], ["Ga", 0.0002, 0.8351, 0.0508], ["Ga", 0.002, 0.3329, 0.0511], ["N", 0.0, 0.5, 0.0647], ["N", 0.1667, 0.8333, 0.0647], ["N", 0.0, 0.0, 0.0647], ["N", 0.1667, 0.3333, 0.0647], ["N", 0.3333, 0.6667, 0.0647], ["N", 0.3333, 0.1667, 0.0647], ["N", 0.5, 0.5, 0.0647], ["N", 0.6667, 0.8333, 0.0647], ["N", 0.5, 0.0, 0.0647], ["N", 0.6667, 0.3333, 0.0647], ["N", 0.8333, 0.6667, 0.0647], ["N", 0.8333, 0.1667, 0.0647], ["Ga", 0.0, 0.5, 0.1038], ["Ga", 0.1667, 0.8333, 0.1038], ["Ga", 0.0, 0.0, 0.1038], ["Ga", 0.1667, 0.3333, 0.1038], ["Ga", 0.3333, 0.6667, 0.1038], ["Ga", 0.3333, 0.1667, 0.1038], ["Ga", 0.5, 0.5, 0.1038], ["Ga", 0.6667, 0.8333, 0.1038], ["Ga", 0.5, 0.0, 0.1038], ["Ga", 0.6667, 0.3333, 0.1038], ["Ga", 0.8333, 0.6667, 0.1038], ["Ga", 0.8333, 0.1667, 0.1038], ["N", 0.1667, 0.6667, 0.1166], ["N", 0.3333, 1.0, 0.1166], ["N", 0.1667, 0.1667, 0.1166], ["N", 0.3333, 0.5, 0.1166], ["N", 0.5, 0.8333, 0.1166], ["N", 0.5, 0.3333, 0.1166], ["N", 0.6667, 0.6667, 0.1166], ["N", 0.8333, 1.0, 0.1166], ["N", 0.6667, 0.1667, 0.1166], ["N", 0.8333, 0.5, 0.1166], ["N", 0.0, 0.8333, 0.1166], ["N", 1.0, 0.3333, 0.1166], ["Ga", 0.1667, 0.6667, 0.1557], ["Ga", 0.3333, 1.0, 0.1557], ["Ga", 0.1667, 0.1667, 0.1557], ["Ga", 0.3333, 0.5, 0.1557], ["Ga", 0.5, 0.8333, 0.1557], ["Ga", 0.5, 0.3333, 0.1557], ["Ga", 0.6667, 0.6667, 0.1557], ["Ga", 0.8333, 1.0, 0.1557], ["Ga", 0.6667, 0.1667, 0.1557], ["Ga", 0.8333, 0.5, 0.1557], ["Ga", 0.0, 0.8333, 0.1557], ["Ga", 1.0, 0.3333, 0.1557], ["N", 0.0, 0.5, 0.1685], ["N", 0.1667, 0.8333, 0.1685], ["N", 0.0, 0.0, 0.1685], ["N", 0.1667, 0.3333, 0.1685], ["N", 0.3333, 0.6667, 0.1685], ["N", 0.3333, 0.1667, 0.1685], ["N", 0.5, 0.5, 0.1685], ["N", 0.6667, 0.8333, 0.1685], ["N", 0.5, 0.0, 0.1685], ["N", 0.6667, 0.3333, 0.1685], ["N", 0.8333, 0.6667, 0.1685], ["N", 0.8333, 0.1667, 0.1685], ["Ga", 0.0, 0.5, 0.2076], ["Ga", 0.1667, 0.8333, 0.2076], ["Ga", 0.0, 0.0, 0.2076], ["Ga", 0.1667, 0.3333, 0.2076], ["Ga", 0.3333, 0.6667, 0.2076], ["Ga", 0.3333, 0.1667, 0.2076], ["Ga", 0.5, 0.5, 0.2076], ["Ga", 0.6667, 0.8333, 0.2076], ["Ga", 0.5, 0.0, 0.2076], ["Ga", 0.6667, 0.3333, 0.2076], ["Ga", 0.8333, 0.6667, 0.2076], ["Ga", 0.8333, 0.1667, 0.2076], ["N", 0.1667, 0.6667, 0.2204], ["N", 0.3333, 1.0, 0.2204], ["N", 0.1667, 0.1667, 0.2204], ["N", 0.3333, 0.5, 0.2204], ["N", 0.5, 0.8333, 0.2204], ["N", 0.5, 0.3333, 0.2204], ["N", 0.6667, 0.6667, 0.2204], ["N", 0.8333, 1.0, 0.2204], ["N", 0.6667, 0.1667, 0.2204], ["N", 0.8333, 0.5, 0.2204], ["N", 0.0, 0.8333, 0.2204], ["N", 1.0, 0.3333, 0.2204], ["H", 0.3333, 1.0, 0.2408], ["H", 0.1667, 0.1667, 0.2408], ["H", 0.3333, 0.5, 0.2408], ["H", 0.5, 0.8333, 0.2408], ["H", 0.6667, 0.6667, 0.2408], ["H", 0.6667, 0.1667, 0.2408], ["H", 0.8333, 0.5, 0.2408], ["H", 0.0, 0.8333, 0.2408], ["H", 1.0, 0.3333, 0.2408], ["Ba", 0.5378, 0.8718, 0.6962], ["O", 0.927, 0.6527, 0.6664], ["O", 0.3276, 0.248, 0.8633], ["La", 0.5244, 0.5009, 0.8737], ["O", 0.0523, 0.6882, 0.8982], ["O", 0.9258, 0.5236, 0.5962], ["La", 0.9247, 0.7931, 0.8734], ["La", 0.9621, 0.7547, 0.6237], ["O", 0.256, 0.3445, 0.6556], ["Ba", 0.4395, 0.0957, 0.7432], ["O", 0.7006, 0.7223, 0.8886], ["O", 0.0699, 0.2845, 0.7203], ["O", 0.0428, 0.4055, 0.8556], ["O", 0.6195, 0.2286, 0.847], ["O", 0.2002, 0.6875, 0.7191], ["O", 0.5901, 0.0165, 0.7651], ["O", 0.9999, 0.986, 0.8447], ["O", 0.9284, 0.1146, 0.6472], ["O", 0.7568, 0.7507, 0.6325], ["O", 0.8432, 0.2063, 0.7999], ["La", 0.979, 0.5954, 0.9416], ["La", 0.5345, 0.5044, 0.7391], ["O", 0.5255, 0.503, 0.5982], ["O", 0.5554, 0.0023, 0.9624], ["O", 0.6773, 0.6463, 0.7786], ["Ba", 0.8032, 0.4049, 0.6906], ["La", 0.9427, 0.0731, 0.6915], ["La", 0.0653, 0.4178, 0.809], ["O", 0.7764, 0.8454, 0.6987], ["La", 0.0997, 0.1904, 0.8738], ["La", 0.4438, 0.1281, 0.8811], ["La", 0.1265, 0.0694, 0.9406], ["O", 0.5324, 0.8143, 0.6455], ["La", 0.9041, 0.0281, 0.806], ["Ba", 0.1859, 0.7444, 0.7709], ["O", 0.3404, 0.6738, 0.5983], ["Ba", 0.3426, 0.2285, 0.8122], ["O", 0.3552, 0.1096, 0.9248], ["Ba", 0.88, 0.7898, 0.7407], ["O", 0.1895, 0.2734, 0.914], ["O", 0.4633, 0.59, 0.7014], ["Ba", 0.6044, 0.891, 0.8745], ["O", 0.8305, 0.1789, 0.5984], ["Ba", 0.35, 0.8761, 0.9336], ["N", 0.2771, 0.2659, 0.9695], ["La", 0.8208, 0.1634, 0.7483], ["La", 0.6889, 0.6399, 0.6748], ["O", 0.2872, 0.6294, 0.8028], ["N", 0.9043, 0.0209, 0.7594], ["O", 0.907, 0.3874, 0.9181], ["O", 0.1069, 0.9944, 0.7132], ["Ba", 0.3678, 0.2162, 0.6806], ["La", 0.2808, 0.4694, 0.9393], ["La", 0.151, 0.1582, 0.7502], ["La", 0.1414, 0.8269, 0.6884], ["O", 0.5226, 0.5216, 0.8282], ["O", 0.6554, 0.1108, 0.9007], ["Ba", 0.6059, 0.323, 0.6138], ["La", 0.514, 0.3347, 0.9439], ["O", 0.525, 0.0036, 0.5996], ["O", 0.9897, 0.9867, 0.9021], ["La", 0.3516, 0.8571, 0.6301], ["O", 0.8051, 0.5621, 0.8525], ["O", 0.3622, 0.6152, 0.8963], ["O", 0.3656, 0.8831, 0.8721], ["La", 0.7456, 0.9544, 0.622], ["O", 0.1512, 0.8498, 0.9612], ["N", 0.1624, 0.5602, 0.9678], ["O", 0.1739, 0.8333, 0.5985], ["N", 0.5083, 0.5479, 0.9573], ["O", 0.9644, 0.5512, 0.7929], ["O", 0.2202, 0.6086, 0.6561], ["La", 0.1501, 0.1453, 0.6241], ["O", 0.9627, 0.9673, 0.5975], ["La", 0.5228, 0.6932, 0.8027], ["O", 0.58, 0.285, 0.7875], ["La", 0.8085, 0.3773, 0.8758], ["O", 0.8382, 0.6688, 0.9615], ["La", 0.227, 0.5087, 0.6965], ["O", 0.5963, 0.3712, 0.8989], ["O", 0.3474, 0.1772, 0.5991], ["O", 0.1277, 0.2438, 0.7975], ["Ba", 0.0072, 0.3843, 0.6278], ["La", 0.7364, 0.4999, 0.806], ["O", 0.7572, 0.1237, 0.7045], ["La", 0.6112, 0.1023, 0.808], ["N", 0.9188, 0.0818, 0.9687], ["La", 0.7699, 0.1781, 0.9401], ["O", 0.178, 0.3518, 0.5991], ["O", 0.3771, 0.2782, 0.7306], ["O", 0.3727, 0.9634, 0.6767], ["N", 0.712, 0.5323, 0.7171], ["O", 0.6542, 0.9077, 0.8235], ["Ba", 0.7178, 0.7799, 0.9399], ["O", 0.1257, 0.9522, 0.6492], ["La", 0.3918, 0.5536, 0.629], ["La", 0.2059, 0.6467, 0.8729], ["O", 0.2425, 0.0177, 0.7745], ["O", 0.7088, 0.3343, 0.9628], ["O", 0.6093, 0.3821, 0.6596]]}, "definitions": "The barrier for holes is the channel's valence edge less the insulator's, and that for electrons is the insulator's conduction edge less the channel's. By our own rule, the glass's valence edge passes over one filled level for every 20 anions, which in oxides usually puts it 0.2 to 0.7 eV under the highest, and with nitrogen can put it further. Its conduction edge passes over up to as many empty levels that are spread over fewer than ten atoms.", "run_times": ["r²SCAN and HSE06 on the channel's crystal (4 atoms): 11 s on 16 vCPUs (Intel Xeon).", "melt, quench and vibrations of the glass with PET-MAD, 6 runs (91 atoms): 1,677 to 2,306 s each on 4 vCPUs (AMD EPYC).", "r²SCAN relaxation of the glass in the DFT code, 6 runs (91 atoms): 162 to 432 s each on 16 vCPUs (AMD EPYC).", "levels of the glass in the DFT code, once with HSE06 and twice with dielectric-dependent PBE0, 6 runs (91 atoms): 323 to 631 s each on 16 vCPUs (AMD EPYC, Intel Xeon).", "melt and quench of the insulator on the channel with PET-MAD, 10 runs (268 atoms): 1,029 to 1,307 s each on 16 vCPUs (AMD EPYC, Intel Xeon).", "r²SCAN relaxation of the stack in the DFT code, 10 runs (358 atoms): 549 to 4,227 s each on 16 vCPUs (AMD EPYC, Intel Xeon)."]}